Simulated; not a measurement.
{"formula": "MnFe2Ir5", "space_group": "Pbam", "property": "magnetocrystalline anisotropy and orbital moments", "method": {"name": "r²SCAN with spin–orbit coupling, in the projected form, by second variation, summed by tetrahedra, without the spins' canting", "program": "dft", "known_error": "On 20 ferromagnetic metals in our tests, given their measured structures and orders, it had the measured easy direction for 16 and the anisotropy constant within a factor of two for 10, but another order can reverse its sign. r²SCAN has no unique form for spins that can tilt. On 60 random magnets with small cells, in the DFT code but with smearing, older PAW data and coarser k-meshes, the spin–orbit part in its multicollinear form, which we trust less, differed from the projected form's by a median of 21%, and had the other sign for 6."}, "notes": ["In the calculated order, spins are opposed in all of the Fe–Mn pairs at 2.77 Å and in all of the Fe–Fe pairs at 3.69 Å. The real crystal's pattern can be another.", "With so heavy an element, second variation can be a third off a self-consistent result.", "The anisotropy is for 0 K, and includes the dipolar energy. We haven't tested the orbital moments against measurements.", "An element's sites are numbered as they come in the structure.", "The remaining notes are on the crystal's structure and ground state.", "r²SCAN puts the magnetic metals Cr, Fe and Co too low in energy beside many of their compounds, so one that has been made can seem unstable, most of all where that element is among its competing phases.", "r²SCAN can give a metal moments that are too large, or that the real one lacks, and can choose the wrong order."], "values": {"anisotropy_constant_MJ_per_m3": 6.31, "anisotropy_energy_meV_per_magnetic_atom": 1.4, "easy_axis": "a", "hard_axis": "b", "direction_is_clear_of_the_k_point_error": true, "orbital_moments_μB": {"spins along a": {"Mn": 0.068, "Fe": 0.077, "Ir1": -0.019, "Ir2": 0.043, "Ir3": 0.067}, "spins along c": {"Mn": 0.087, "Fe": 0.094, "Ir1": 0.034, "Ir2": 0.034, "Ir3": 0.043}}}, "structure": {"cell": {"a": 5.343, "b": 10.634, "c": 3.837}, "sites": [["Mn", "2a", 0, 0, 0], ["Fe", "4h", 0.2317, 0.3694, 0.5], ["Ir", "2c", 0, 0.5, 0], ["Ir", "4g", 0.0218, 0.7514, 0], ["Ir", "4h", 0.2319, 0.1201, 0.5]], "relaxed_in": "r²SCAN", "starting_structure": "a calculated one from the Alexandria database"}, "ground_state": {"method": "r²SCAN", "program": "dft", "energy_above_hull_meV_per_atom": 50, "magnetic_order": "antiferromagnetic"}, "notes_on_the_results": {"notes": ["Spin–orbit coupling is added to the collinear state by second variation. In r²SCAN the spin moments within atomic spheres are Mn ±3.47, Fe ±3.17, Ir1 ±0.16, Ir2 ±0.03, Ir3 ±0.21 μB. The magnetic atoms are taken to be those of Mn and Fe.", "The easiest direction is a. Spins along c cost 1.43 meV per magnetic atom more, and along b, the hardest, 4.02. The barrier between the first two is K = 6.31 MJ/m³, to within about 0.29 from the k-points and how they are summed.", "In meV per magnetic atom, the energy along c less that along a is made of +1.30 from spin–orbit coupling in second variation with smearing, +0.13 from removing the smearing and +0.00 from the dipolar fields between the atoms (without a sample's shape). Half the change in each element's spin–orbit energy is Mn +0.08, Fe −0.10, Ir +1.21. That splits what two elements cause together equally between them, and would add up to the first part if second order were exact.", "Orbital moments are means over a site's atoms, projected on orthogonalised (Löwdin) atomic orbitals, in second variation, and positive where parallel to the atom's spin.", "The dipolar part is summed over the spin density of the run without spin–orbit coupling. It leaves out each atom's field on itself, taking an atom to be all the points that lie nearest to it.", "In its projected form, r²SCAN sees the spin density only along the direction that is being tested, so a tilt of the spins away from that direction has no exchange field. Symmetry lets the spins cant when they lie along some of these directions. The projected form leaves out the energy of that canting, which can exceed the whole anisotropy, and reverse its sign.", "The finest k-mesh has 1,728 points. The directions' energies are summed on it by tetrahedra, which have no smearing but converge more slowly with the k-mesh. The density, the spin and orbital moments and the elements' shares have a Gaussian smearing of 0.1 eV. The PAW data and the cutoff, of 627 eV, are the defaults of the DFT code."]}, "run_times": {"this_property": ["r²SCAN single point (16 atoms, 216 k-points, spin-polarised): 51 s on 8 vCPUs (Intel Xeon).", "NumPy and SciPy, dipolar sum over the spin density: 8 s on 8 vCPUs (Intel Xeon).", "r²SCAN single point with force-theorem magnetic anisotropy, continued from the converged state (16 atoms, 216 k-points, 1,728-point k-mesh for the non-self-consistent bands, spin-polarised): 14 min on 8 vCPUs (Intel Xeon).", "Together these used 1.9 vCPU-hours."]}}